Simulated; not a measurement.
{"formula": "TaTe5", "space_group": "Cmcm", "property": "surface energy and work function", "of": {"face": "(0 2 1)", "termination": "Te, with Te at 1.27 Å, Ta at 2.10 Å, Te at 2.20 Å and Te at 3.99 Å beneath it as cut"}, "method": {"name": "r²SCAN+rVV10 on a slab", "program": "dft"}, "notes": ["The cut isn't flat, but goes round some atoms.", "The cut breaks 3.4 Te–Te (3.00 Å) bonds per nm², besides 3.4 Te–Te (3.47 Å) contacts, for the two new faces together.", "The slab is bare and stoichiometric. A learned potential (PET-OMat) chose its cut and starting positions, from which r²SCAN+rVV10 relaxed it.", "The values leave out spin–orbit coupling."], "caution": "Some of these results are doubtful; see the notes after them.", "structure": {"cell": {"a": 3.796, "b": 14.282, "c": 13.955}, "sites": [["Ta", "4c", 0, 0.1987, 0.25], ["Te", "4c", 0, 0.8477, 0.25], ["Te", "8f", 0, 0.2984, 0.0669], ["Te", "8f", 0, 0.4165, 0.6501]], "relaxed_in": "r²SCAN+rVV10", "starting_structure": "a calculated one from the Alexandria database", "slab": {"atoms": 24, "thickness_A": 12.7, "surface_cell": {"a": 3.8, "b": 15.79, "gamma": 83.1}}}, "values": {"surface_energy_J_per_m2": null, "work_function_eV": null}, "ground_state": {"method": "r²SCAN+rVV10", "program": "dft", "energy_above_hull_meV_per_atom": 67, "magnetic_order": "none"}, "notes_on_the_results": {"notes": ["More than 3.5 Å below the face, neighbouring atoms move 0.5 Å against each other as the slab relaxes, so it may no longer be a piece of this crystal. So its figures are unreliable, and none is given as a value."], "on_the_method": {"known_error": "None applies, since it gives no value."}}, "run_times": {"this_property": ["The learned potential PET-OMat, first guess at the structure, which DFT may not use (12 atoms): 10 s on 4 vCPUs (AMD EPYC).", "The learned potential PET-OMat, screening and relaxations of candidate slabs, 3 runs (at most 112 atoms): from 43 s (1 face) to 4.0 min (14 faces) on 16 vCPUs, summing to 5.8 min.", "r²SCAN+rVV10 relaxation in a fixed cell (24 atoms, 30 k-points, cell with vacuum, 5 steps): 84 s on 4 vCPUs (Intel Xeon 6975P-C).", "r²SCAN+rVV10 relaxation in a fixed cell, 2 runs (cell with vacuum, 12 steps): 57 s (12 atoms, 50 k-points) and 3.3 min (24 atoms, 30 k-points) on 16 vCPUs (Intel Xeon).", "r²SCAN+rVV10 single point, 3 runs: from 1.9 min (24 atoms, 60 k-points, cell with vacuum) to 5.8 min (12 atoms, 660 k-points) on 4 vCPUs (Intel Xeon), summing to 12 min.", "r²SCAN+rVV10 single point, 3 runs: from 34 s (12 atoms, 120 k-points, cell with vacuum) to 2.5 min (24 atoms, 60 k-points, cell with vacuum) on 16 vCPUs (Intel Xeon), summing to 3.7 min.", "Together these used 4.6 vCPU-hours.", "These runs were for 3 cuts of its faces together."]}}